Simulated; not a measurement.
{"material": "amorphous SiO₂", "defect": "interstitial O", "method": "These results are calculated by density functional theory, in the hybrid HSE06 unless a key names another functional. The film is modelled by 6 periodic cells, with no surface, which were chosen from 12 for a low energy, a wide gap and few dangling bonds. First the learned potential PET-MAD-S 1.6 quenched them from the melt at about 80 K/ps, with springs to keep hot anions from pairing. r²SCAN then aged each by keeping whichever of over 100 local disturbances lowered it, and r²SCAN+rVV10 relaxed it to zero stress. Plain r²SCAN then relaxed its atoms once more. Each site is a random hollow of a cell. The film only relaxes about the defect, and isn't melted or annealed with it. The search can move the defect by a bond or more, and to another place at each charge. Our plane-wave PAW DFT code relaxed each charge at fixed volume and spin, first in r²SCAN (500 eV) from distorted starts and from the neighbouring charges' structures, and then in HSE06 (450 eV) from the best of those, at the k-point (¼, ¼, ¼), with Γ too for the band edges. Spin–orbit coupling and zero-point motion are left out. Charged cells have Kumagai and Oba's correction, and vertical levels that of Gake et al., both in our own code, with the film's dielectric constants from perturbation theory in r²SCAN, at Γ in one to three of its cells.", "known_error": "In our tests, mostly on vacancies, H and main-group guests in oxides and nitrides, a site's thermodynamic level in HSE06 moved by 0.05 eV in VASP at the same structures (root mean square), by 0.2 in a cell four times as large, and by 0.2 with 60% more starts, which moved a mean of six sites by 0.1. Most hardly moved, and a few by 1 eV or more. Those starts moved HSE06's vertical levels by 0.4 eV, and formation energies in both HSE06 and r²SCAN by 0.2, apart from two sites in Si₃N₄. Where we compared them, HSE06's gaps of such cells lay from about 1.5 eV under measured ones (SiO₂ and AlN) to about 1 over (Nb₂O₅), so whether a level near an edge is in a real film's gap isn't settled.", "check_against_measurements": "In HSE06, eleven vertical levels in amorphous oxides were 0.9 eV from measured absorption, photoemission and detrapping energies (root mean square), which misses our bar of 0.6, though an absorption also has the attraction that these leave out. The error in a change was 1.2 eV, against 2.1 for predicting none. HSE06's thermodynamic levels in two silicate glasses failed against redox potentials in melts: under 80% of pairs were in order, and changes were worse than predicting none. A melt compensates each charge and these cells don't, and the errors follow the defect's charge, by about 1 eV for each unit.", "warnings": ["Some of these results are doubtful; see the notes after them."], "definitions": "A level is the Fermi level at which two relaxed charges are equal in energy, whatever barrier lies between them. A vertical level keeps the atoms of its first charge, and has no attraction between electron and hole. Each method's edges are its own highest filled and lowest empty levels of the same cell with nothing added. They can be tail states, and they and the film's own traps can lie on the miscoordinated atoms that a fast quench leaves. U is the level at which a charge gains an electron less that at which it loses one. It is given only at sites where every carrier is on or beside the defect, so its mean needn't be the difference of the mean levels. A carrier counts as spread if under about half of it lies in a sphere of 15 atoms' volume. So small a cell can't hold a shallow, hydrogen-like state. A state with no unpaired electron is spin-restricted. Each method has its own state of each charge, which is the lowest that it found, except that one with a spread carrier has to be 0.7 eV lower to count, and one with a carrier trapped elsewhere 0.5 eV. Charges that weren't tried can be lower, as the film itself can trap further carriers. A bond is any contact within 0.45 Å of the covalent radii's sum that no third atom bridges at over 80°. Formation energies have the Fermi level at the method's own valence edge, and exchange atoms with O₂ molecules. They leave out what the glass itself gained, where undoing the defect shows a gain. An atom's spin or share is that in its Voronoi cell.", "charges_tried": ["+1", "0", "−1", "−2"], "site": "5 of 6", "place_angstrom": [3.92, 1.17, 3.1], "the_host_cells_atoms_by_number_of_bonds_in_r2scan": {"O": {"2": 72}, "Si": {"4": 36}}, "structure_before_relaxing_made_from_the_r2scan_host": {"lattice_angstrom": [[11.877, -0.06, -0.297], [-0.068, 11.385, -0.465], [-0.317, -0.476, 11.243]], "positions_angstrom": {"O1": [5.76, 6.25, 10.24], "O2": [6.48, -0.36, 7.38], "O3": [9.84, 4.15, 0.96], "O4": [4.8, 6.81, 7.69], "O5": [5.25, 3.54, -0.12], "O6": [11.4, 9.49, 7.95], "O7": [1.22, 1.02, 10.57], "O8": [0.94, 4.47, 8.99], "O9": [3.06, 2.71, 9.34], "O10": [4.76, 6.53, 3.7], "O11": [6.75, 5.13, 1.15], "O12": [8.39, 1.08, 6.36], "O13": [3.46, 5.29, 9.33], "O14": [11.2, 0.19, 5.59], "O15": [4.84, 10.05, 8.8], "O16": [8.43, 9.53, -0.23], "O17": [0.31, 7.93, 6.27], "O18": [10.52, 5.15, 7.31], "O19": [1.69, 4.62, 3.09], "O20": [1.73, 10.85, 5.32], "O21": [11.64, 9.66, 3.37], "O22": [7.74, 4.56, 10.16], "O23": [7.79, 10.16, 4.8], "O24": [3.38, 1.71, 6.04], "O25": [1.14, 8.69, 1.66], "O26": [3.09, -0.08, 7.99], "O27": [7.16, 10.96, 9.42], "O28": [11.54, 10.78, 1.01], "O29": [11.13, 3.67, 3.34], "O30": [5.88, 9.14, 3.41], "O31": [1.48, 3.14, 5.09], "O32": [8.21, 7.13, 0.59], "O33": [2.55, 6.49, 1.58], "O34": [5.38, 1.32, 9.15], "O35": [4.0, 4.14, 4.92], "O36": [0.9, 0.68, 3.74], "O37": [10.39, 8.42, 1.27], "O38": [9.08, 2.22, 2.79], "O39": [0.43, 2.06, 1.6], "O40": [10.5, 5.2, 9.89], "O41": [5.85, 4.47, 8.34], "O42": [8.43, 3.48, 5.41], "O43": [0.14, 6.98, 8.76], "O44": [8.76, 6.06, 5.4], "O45": [2.18, 11.55, 1.0], "O46": [9.72, 10.61, 9.69], "O47": [0.37, 5.49, 5.24], "O48": [2.37, 10.06, 9.78], "O49": [11.27, 2.87, 10.47], "O50": [2.61, 6.65, 6.09], "O51": [4.87, 4.12, 2.52], "O52": [2.78, 4.05, 7.15], "O53": [8.74, 4.79, 3.16], "O54": [9.83, 7.63, 7.18], "O55": [2.08, 3.88, 0.6], "O56": [8.58, 0.67, 0.89], "O57": [3.46, 8.61, 2.96], "O58": [8.94, 10.24, 7.17], "O59": [8.21, 9.15, 2.38], "O60": [2.93, 8.65, 7.65], "O61": [7.23, 0.16, 3.11], "O62": [4.5, 8.36, 5.51], "O63": [6.49, 4.88, 4.53], "O64": [12.04, 5.45, 0.88], "O65": [10.86, 0.6, 8.24], "O66": [10.53, 2.55, 6.63], "O67": [8.22, 3.13, 7.99], "O68": [8.02, 5.79, 7.86], "O69": [1.38, 7.4, 3.87], "O70": [1.12, 1.52, 7.31], "O71": [4.06, 1.26, -0.15], "O72": [6.72, 2.42, 1.75], "Si73": [2.38, 0.64, 6.76], "Si74": [1.17, 6.89, 5.38], "Si75": [8.08, 4.83, 4.62], "Si76": [5.0, 4.93, 3.92], "Si77": [8.91, 2.57, 6.63], "Si78": [0.38, 11.02, 4.43], "Si79": [1.68, 5.13, 1.58], "Si80": [2.34, -0.01, 11.17], "Si81": [4.96, 5.73, 8.9], "Si82": [11.41, 1.22, 6.86], "Si83": [0.97, 2.71, 0.21], "Si84": [2.16, 7.78, 2.51], "Si85": [0.64, 4.23, 4.26], "Si86": [2.52, 4.12, 8.73], "Si87": [3.27, 9.99, 8.44], "Si88": [7.87, 1.35, 2.16], "Si89": [11.62, 9.34, 1.76], "Si90": [11.41, 7.98, 7.39], "Si91": [5.91, 3.77, 1.33], "Si92": [10.19, 10.55, 8.15], "Si93": [8.62, 11.03, -0.79], "Si94": [7.47, 4.44, 8.57], "Si95": [5.99, -0.18, 8.91], "Si96": [4.7, 8.15, 3.91], "Si97": [9.28, 6.15, 6.92], "Si98": [3.75, 7.59, 6.74], "Si99": [-0.37, 5.43, 8.9], "Si100": [9.73, 3.69, 2.53], "Si101": [0.83, 0.6, 2.14], "Si102": [4.27, 1.99, 10.14], "Si103": [7.25, 6.03, -0.09], "Si104": [7.87, 10.96, 6.2], "Si105": [8.8, 8.56, 1.0], "Si106": [10.65, 4.21, 11.17], "Si107": [7.23, 10.04, 3.3], "Si108": [2.95, 3.27, 5.77], "O109": [3.92, 1.17, 3.1]}}, "gap_in_hse06_ev": 7.45, "gap_in_r2scan_ev": 6.3, "levels": [{"charges": "+1/0", "above_valence_edge_in_hse06_ev": 1.13, "below_conduction_edge_in_hse06_ev": 6.32, "above_valence_edge_in_r2scan_ev": 0.27}, {"charges": "0/−1", "above_valence_edge_in_hse06_ev": 4.14, "below_conduction_edge_in_hse06_ev": 3.31, "above_valence_edge_in_r2scan_ev": 3.05}, {"charges": "−1/−2", "above_valence_edge_in_hse06_ev": 3.77, "below_conduction_edge_in_hse06_ev": 3.68, "above_valence_edge_in_r2scan_ev": 2.93}, {"charges": "0/−2", "above_valence_edge_in_hse06_ev": 3.95, "below_conduction_edge_in_hse06_ev": 3.5, "above_valence_edge_in_r2scan_ev": 2.99}], "vertical_levels": [{"from_charge": "+1", "to_charge": "0", "above_valence_edge_in_hse06_ev": 3.0, "below_conduction_edge_in_hse06_ev": 4.45}, {"from_charge": "0", "to_charge": "+1", "above_valence_edge_in_hse06_ev": -0.29, "below_conduction_edge_in_hse06_ev": 7.74, "notes_on_hse06": ["Here it lies within the valence band."]}, {"from_charge": "−1", "to_charge": "0", "above_valence_edge_in_hse06_ev": 0.81, "below_conduction_edge_in_hse06_ev": 6.64}, {"from_charge": "−1", "to_charge": "−2", "above_valence_edge_in_hse06_ev": 7.37, "below_conduction_edge_in_hse06_ev": 0.08}, {"from_charge": "−2", "to_charge": "−1", "above_valence_edge_in_hse06_ev": 1.69, "below_conduction_edge_in_hse06_ev": 5.76}], "u_by_charge_in_hse06_ev": {"0": 3.01, "−1": -0.37}, "states_in_hse06": [{"charge": "+1", "unpaired_electrons": 1, "carriers": "on or beside the defect", "lowest_of_the_charges_tried_at_fermi_levels": "below 1.13 eV", "formation_energy_in_hse06_ev": -0.23, "formation_energy_in_r2scan_ev": 0.54, "correction_included_in_hse06_ev": 0.48, "bonds_of_the_added_O": "Si at 1.57, Si at 1.63 Å", "O_atoms_that_moved_over_1.2_angstrom_and_may_have_moved_the_defect": 2, "new_bonds_between_anions": ["O10–O35 at 1.30 Å"], "atoms_with_most_spin": [{"atom": "O10", "spin": 0.49, "from_the_added_atom_angstrom": 3.8, "bonds": "O at 1.30, Si at 1.82 Å"}, {"atom": "O35", "spin": 0.46, "from_the_added_atom_angstrom": 2.7, "bonds": "O at 1.30, Si at 1.81 Å"}], "other_minima": [{"uncorrected_energy_over_this_in_hse06_ev": 0.23, "unpaired_electrons": 1}], "unpaired_electrons_tried_in_either_method": [1, 3], "starts": {"HSE06": 2, "r²SCAN": 25}, "largest_force_ev_per_angstrom": 0.042, "relaxed_positions_of_atoms_that_moved_over_0.15_angstrom": {"O10": [5.35, 7.04, 3.6], "O11": [6.6, 5.21, 1.14], "O13": [3.46, 5.3, 9.18], "O16": [8.24, 9.58, -0.23], "O20": [1.6, 10.68, 5.44], "O24": [3.28, 1.48, 6.08], "O26": [2.98, -0.17, 8.11], "O30": [5.68, 9.75, 3.47], "O35": [4.41, 6.15, 3.8], "O36": [0.97, 0.58, 3.83], "O37": [10.23, 8.57, 1.28], "O38": [9.22, 2.3, 2.72], "O39": [0.57, 2.07, 1.74], "O45": [2.28, 11.54, 1.1], "O46": [9.69, 10.46, 9.66], "O48": [2.43, 10.0, 9.93], "O51": [4.88, 3.87, 2.43], "O59": [7.94, 9.17, 2.36], "O61": [7.36, 0.36, 3.09], "O62": [4.42, 8.51, 5.51], "O72": [6.9, 2.5, 1.59], "Si73": [2.26, 0.49, 6.85], "Si76": [5.02, 4.45, 3.9], "Si88": [8.02, 1.44, 2.07], "Si96": [4.63, 8.68, 3.94], "Si105": [8.64, 8.63, 1.0], "Si107": [7.23, 10.26, 3.29], "Si108": [2.88, 3.02, 5.78], "O109": [4.05, 3.72, 4.9]}}, {"charge": "0", "unpaired_electrons": 0, "carriers": "on or beside the defect", "lowest_of_the_charges_tried_at_fermi_levels": "above 1.13 eV and below 3.95 eV", "formation_energy_in_hse06_ev": 0.9, "formation_energy_in_r2scan_ev": 0.81, "bonds_of_the_added_O": "Si at 1.59, Si at 1.60 Å", "O_atoms_that_moved_over_1.2_angstrom_and_may_have_moved_the_defect": 2, "new_bonds_between_anions": ["O10–O35 at 1.45 Å"], "unpaired_electrons_tried_in_either_method": [0, 2], "starts": {"HSE06": 2, "r²SCAN": 26}, "largest_force_ev_per_angstrom": 0.03, "relaxed_positions_of_atoms_that_moved_over_0.15_angstrom": {"O10": [5.42, 7.08, 3.48], "O16": [8.26, 9.59, -0.22], "O20": [1.6, 10.68, 5.45], "O24": [3.29, 1.48, 6.05], "O26": [3.01, -0.17, 8.09], "O30": [5.67, 9.73, 3.47], "O35": [4.38, 6.16, 3.92], "O36": [0.99, 0.56, 3.82], "O37": [10.24, 8.55, 1.29], "O39": [0.57, 2.04, 1.73], "O48": [2.44, 10.0, 9.9], "O51": [4.89, 3.92, 2.46], "O52": [2.78, 3.91, 7.09], "O59": [7.95, 9.17, 2.36], "O61": [7.34, 0.34, 3.08], "O63": [6.47, 4.74, 4.47], "O72": [6.86, 2.47, 1.57], "Si73": [2.28, 0.49, 6.84], "Si76": [4.97, 4.61, 3.92], "Si88": [7.99, 1.44, 2.08], "Si96": [4.7, 8.52, 3.89], "Si105": [8.64, 8.63, 1.01], "Si107": [7.19, 10.25, 3.29], "Si108": [2.9, 3.03, 5.75], "O109": [4.05, 3.72, 4.88]}}, {"charge": "−1", "unpaired_electrons": 1, "carriers": "on or beside the defect", "formation_energy_in_hse06_ev": 5.04, "formation_energy_in_r2scan_ev": 3.86, "correction_included_in_hse06_ev": 0.36, "bonds_of_the_added_O": "Si at 1.59, Si at 1.62 Å", "O_atoms_that_moved_over_1.2_angstrom_and_may_have_moved_the_defect": 3, "atoms_with_most_spin": [{"atom": "O10", "spin": 0.85, "from_the_added_atom_angstrom": 4.5, "bonds": "Si at 1.65 Å"}, {"atom": "O35", "spin": 0.1, "from_the_added_atom_angstrom": 2.7, "bonds": "Si at 1.59, Si at 1.83 Å"}], "other_minima": [{"uncorrected_energy_over_this_in_hse06_ev": 1.0, "unpaired_electrons": 1}], "unpaired_electrons_tried_in_either_method": [1], "starts": {"HSE06": 2, "r²SCAN": 32}, "largest_force_ev_per_angstrom": 0.02, "relaxed_positions_of_atoms_that_moved_over_0.15_angstrom": {"O10": [6.3, 7.36, 3.24], "O20": [1.65, 10.73, 5.42], "O24": [3.3, 1.58, 6.02], "O30": [5.67, 9.63, 3.5], "O35": [4.35, 6.34, 3.86], "O36": [0.99, 0.55, 3.76], "O57": [3.62, 8.5, 2.81], "O59": [8.07, 9.29, 2.35], "O61": [7.26, 0.34, 3.14], "O62": [4.61, 8.3, 5.42], "Si96": [4.92, 8.08, 3.78], "Si107": [7.14, 10.21, 3.32], "Si108": [2.89, 3.13, 5.74], "O109": [3.99, 3.88, 4.87]}}, {"charge": "−2", "unpaired_electrons": 0, "lowest_of_the_charges_tried_at_fermi_levels": "above 3.95 eV", "formation_energy_in_hse06_ev": 8.81, "formation_energy_in_r2scan_ev": 6.79, "correction_included_in_hse06_ev": 1.23, "bonds_of_the_added_O": "Si at 1.59, Si at 1.61 Å", "O_atoms_that_moved_over_1.2_angstrom_and_may_have_moved_the_defect": 3, "other_minima": [{"uncorrected_energy_over_this_in_hse06_ev": 1.67, "unpaired_electrons": 0}], "unpaired_electrons_tried_in_either_method": [0], "starts": {"HSE06": 2, "r²SCAN": 17}, "largest_force_ev_per_angstrom": 0.013, "relaxed_positions_of_atoms_that_moved_over_0.15_angstrom": {"O2": [6.52, -0.15, 7.41], "O3": [9.74, 4.39, 1.06], "O4": [4.98, 6.8, 7.66], "O5": [5.16, 3.69, -0.23], "O6": [10.85, 9.02, 7.96], "O10": [6.61, 7.19, 3.49], "O11": [6.6, 5.25, 1.17], "O12": [8.22, 1.46, 6.23], "O13": [3.47, 5.28, 9.16], "O15": [4.97, 10.18, 8.86], "O16": [8.55, 9.73, -0.16], "O17": [0.53, 8.02, 6.32], "O18": [10.52, 4.82, 7.34], "O20": [1.73, 10.69, 5.38], "O22": [7.72, 4.71, 10.28], "O23": [7.8, 10.49, 4.75], "O24": [3.29, 1.61, 5.84], "O25": [1.25, 8.59, 1.74], "O26": [3.26, -0.05, 7.9], "O27": [7.21, 11.16, 9.51], "O28": [11.66, 10.64, 1.01], "O29": [10.93, 4.0, 3.44], "O30": [5.81, 9.51, 3.38], "O31": [1.26, 3.12, 5.05], "O32": [8.04, 7.35, 0.64], "O35": [4.32, 6.32, 3.77], "O36": [1.11, 0.46, 3.72], "O38": [8.84, 2.63, 2.88], "O39": [0.5, 1.92, 1.7], "O42": [8.84, 4.06, 5.87], "O43": [0.06, 6.8, 8.64], "O44": [8.03, 6.31, 5.49], "O45": [2.27, 11.45, 0.9], "O46": [9.74, 10.76, 9.64], "O47": [0.5, 5.61, 5.29], "O48": [2.44, 10.12, 9.63], "O49": [11.14, 2.79, 10.69], "O50": [2.78, 6.64, 6.17], "O51": [4.63, 4.03, 2.35], "O52": [2.68, 3.94, 7.06], "O53": [8.61, 5.33, 3.16], "O54": [10.03, 7.04, 6.47], "O56": [8.74, 0.91, 0.94], "O57": [3.83, 8.42, 2.71], "O58": [8.93, 10.62, 7.09], "O59": [8.28, 9.41, 2.4], "O60": [3.26, 8.71, 7.52], "O61": [7.23, 0.39, 3.03], "O62": [4.8, 8.21, 5.37], "O63": [6.31, 4.68, 4.23], "O65": [11.34, 0.13, 8.18], "O66": [10.53, 2.26, 6.95], "O67": [8.26, 3.08, 8.25], "O68": [8.19, 5.72, 7.92], "O69": [1.67, 7.48, 3.94], "O72": [6.66, 2.52, 1.53], "Si74": [1.38, 6.96, 5.43], "Si75": [7.39, 5.9, 4.1], "Si76": [4.75, 4.79, 3.8], "Si77": [8.99, 2.77, 6.81], "Si82": [11.51, 1.03, 6.87], "Si84": [2.41, 7.71, 2.52], "Si85": [0.53, 4.34, 4.29], "Si87": [3.45, 10.04, 8.36], "Si88": [7.85, 1.59, 2.13], "Si89": [11.7, 9.2, 1.78], "Si90": [11.29, 7.68, 7.18], "Si91": [5.79, 3.85, 1.25], "Si93": [8.71, 11.23, -0.73], "Si95": [6.08, -0.02, 8.95], "Si96": [5.12, 7.94, 3.73], "Si97": [9.13, 5.63, 6.56], "Si98": [4.01, 7.58, 6.62], "Si99": [-0.43, 5.27, 8.86], "Si100": [9.51, 4.1, 2.66], "Si101": [0.95, 0.44, 2.13], "Si103": [7.16, 6.18, -0.03], "Si104": [7.84, 11.31, 6.11], "Si105": [8.8, 8.71, 1.06], "Si107": [7.2, 10.27, 3.26], "Si108": [2.77, 3.15, 5.67], "O109": [3.84, 3.9, 4.78]}}], "notes_on_the_results": {"warnings": ["HSE06 often shares a hole between two O in silica, as at five of our six sites of Al there, where spin resonance finds it on one."]}}